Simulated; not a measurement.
{"property": "XPS core-level shifts at a defect", "host": "germanium", "formula": "Ge", "space_group": "Fd-3m", "defect": "Al on a site of Ge next to an interstitial O", "symbol": "Al_Ge–O_i(-1)", "charge": -1, "series": ["Core-level shifts of Al in germanium", "Core-level shifts of O in germanium", "Core-level shifts of the host's atoms around a guest on a site of Ge next to an interstitial O in germanium"], "method": "Every value is calculated by DFT, and not measured, in the plane-wave PAW program VASP 6.6.1. The cell has 216 sites, on the measured lattice (at 298 K, doi:10.1107/S0021889875010965), with one mean-value k-point, a cutoff of 410 eV, a finer grid for the density than usual and the PAW files Al_GW, Ge_GW and O. The Ge that gets a hole has Ge_d_GW instead, whose d shell is in the valence, both with the hole and without, but not in the relaxation or the table of atoms. The start is the lowest state of this charge in an earlier search of many sites, shapes and spins, in r²SCAN and HSE06. Its relaxation is in the meta-GGA r²SCAN, as a closed shell. That state's bonds, charges and core levels are used to choose at most three atoms, within 5.5 Å of the defect. On that structure, r²SCAN, the screened hybrid HSE06 and the GGA PBEsol give each one's binding energy as the difference of two total energies (ΔSCF), without and with a whole core hole. Its electron leaves the cell, the valence electrons relax, and the atoms and the other core electrons are held. The hole has no spin, and there is no spin–orbit coupling. Such an energy holds a constant of the PAW file, so only its shift is given, from a reference in the same supercell. Our own code aligns each cell with the perfect one by its far atoms' core levels, and takes out the potential of a charged defect's images, as Kumagai and Oba's point charges (Phys. Rev. B 89, 195205) in the crystal's calculated static permittivity. Bader charges are from critic2, with the smooth valence density summed in the whole density's basins, so they can differ from all-electron ones. The warm-ups start from neutral atoms' density, which in a charged cell draws a harmless warning from VASP's mixer (BRMIX).", "definitions": "A positive shift is to a higher binding energy. It's that between two peaks of one sample, with one Fermi level, in the limit of few defects. A defect that moves the Fermi level also moves all the peaks together, which isn't counted. A charged defect's own potential is counted, with no screening by free carriers or by a nearby defect of the other sign. The initial-state part is from the Kohn–Sham core level in the ground state, and the screening part is the rest, which is negative where the electrons screen the hole better than at the reference. The final state is the one that an SCF with a closed shell reached, and there are no satellites, widths or intensities. Few atoms lie beside a dilute defect, so a shift doesn't show that its peak could be seen. A small v is a vacancy.", "lab_check": "This method missed its lab check, whose mark was a mean miss of 25%. On 36 shifts of a host's atom with one or two known bonds changed, r²SCAN's mean miss was 0.63 eV, or 56% of the measured shifts' mean size (59% in HSE06 and 52% in PBEsol). Of the 34 that were measured at 0.3 eV or more, it gave 33 the right sign and 1 almost no shift, but it gave the smaller shift of Si–H in silicon the wrong sign. All are lines of O, C, Si, Ge or As, so no metal's line was checked, and none was measured at a lone defect in a bulk crystal. They are of the same bond at a surface, at an interface or in a film, where its strain, screening and charge differ. Our shift was too large in 13 of the 14 where our defect was charged (mostly O–H), and too small in 15 of the 22 where it was neutral. On 6 shifts between two forms of a guest, mostly in heavily doped or implanted samples, r²SCAN's mean miss was 2.55 eV (89%), with every sign right. Most of that miss is from two shifts in SiO₂ between forms of opposite charge, which it made about 2.5 times too large.", "known_error": "In our tests in r²SCAN, a cell about twice as large moved 35 shifts at 16 charged defects by a mean 0.02 eV (1.5% of their mean size) and at most 0.08, and 12 shifts at 6 neutral ones by a mean 0.04 eV (6%) and at most 0.15, at a deep defect in silicon. A cutoff of 600 eV with harder PAW files for the light elements moved 20 shifts by a mean 0.01 eV (0.7%). Like atoms' core levels in the perfect cells differ by up to 0.04 eV, and mostly by under 0.01, so a shift of under 0.1 eV means little. Searching 61 defects again, with three times the random moves, found a lower state at 7 of their 183 stable charges (4%).", "notes": ["With one k-point, atoms that should be alike beside a deep defect in silicon can differ in their places and shifts, and the most shifted of them is the one given. This host's narrow gap probably gives it the same error.", "In our tests on a few gas molecules, the frozen core of this PAW file for Al put two Al 2p shifts a mean 0.15 eV (12%) off all-electron ΔSCF's in PySCF."], "lines": [{"line": "Al 2p", "atom": "Al1", "which": "the defect's own Al", "neighbours_in_r²SCAN": "1 O at 1.69 Å and 3 Ge at 2.41 to 2.43 Å", "Bader_charge_in_r²SCAN_e": 2.07, "against": "the line of Al_Ge(-1) in the same crystal", "shift_eV": {"r²SCAN": -0.12, "HSE06": -0.15, "PBEsol": -0.14}, "agreement_between_methods": "The three methods agree on the sign. They span 0.03 eV, or 22% of their mean size.", "parts_in_r²SCAN_eV": {"initial_state": -0.43, "screening": 0.31}, "alignment_and_images_included_in_r²SCAN_eV": 0.01, "reference_sites_in_r²SCAN": [{"neighbours": "4 Ge at 2.44 to 2.45 Å", "Bader_charge_e": 1.84}]}, {"line": "O 1s", "atom": "O2", "which": "the defect's own O", "neighbours_in_r²SCAN": "1 Al at 1.69 Å and 1 Ge at 1.76 Å", "Bader_charge_in_r²SCAN_e": -1.42, "against": "the line of O_i(0) in the same crystal", "shift_eV": {"r²SCAN": -0.6, "HSE06": -0.61, "PBEsol": -0.55}, "agreement_between_methods": "The three methods agree on the sign. They span 0.06 eV, or 10% of their mean size.", "parts_in_r²SCAN_eV": {"initial_state": -0.84, "screening": 0.24}, "alignment_and_images_included_in_r²SCAN_eV": -0.15, "reference_sites_in_r²SCAN": [{"neighbours": "2 Ge at 1.79 Å", "Bader_charge_e": -1.22}]}, {"line": "Ge 2p", "atom": "Ge3", "which": "the Ge whose bonds the defect changes most, or one of several such, which is on or near a site of its own, 1.8 Å from the nearest part of the defect", "neighbours_in_r²SCAN": "1 O at 1.76 Å and 3 Ge at 2.42 to 2.43 Å", "Bader_charge_in_r²SCAN_e": 0.59, "against": "the line of Ge in the perfect crystal", "shift_eV": {"r²SCAN": -0.09, "HSE06": -0.11, "PBEsol": -0.1}, "agreement_between_methods": "The three methods don't settle the sign, as at least one is within 0.1 eV of zero. They span 0.02 eV.", "parts_in_r²SCAN_eV": {"initial_state": -0.36, "screening": 0.27}, "alignment_and_images_included_in_r²SCAN_eV": -0.13, "reference_sites_in_r²SCAN": [{"neighbours": "4 Ge at 2.45 Å", "Bader_charge_e": 0.0}]}], "structure_in_r²SCAN": {"shape": "One Al lies 0.31 Å from a 4-fold site of Ge, with 1 O at 1.69 Å and 3 Ge at 2.41 to 2.43 Å. One O lies between the sites, with 1 Al at 1.69 Å and 1 Ge at 1.76 Å. Those two atoms are 1.69 Å apart.", "largest_force_eV_per_Å": 0.03, "triplet_above_the_closed_shell_at_this_structure_and_k_point_eV": 0.7, "references": {"Al_Ge(-1)": "One Al lies on a 4-fold site of Ge, with 4 Ge at 2.44 to 2.45 Å.", "O_i(0)": "One O lies between the sites, with 2 Ge at 1.79 Å. Of the host's other atoms, these have drawn apart: Ge–Ge from 2.45 to 3.36 Å."}, "primitive_cell_Å": ["0.0000 2.8289 -2.8289", "-2.8285 -2.8288 0.0000", "0.0000 2.8289 2.8289"], "supercell_matrix": [[3, 6, 3], [3, 0, 3], [3, 0, -3]], "nearest_image_Å": 17}, "run_times": ["r²SCAN relaxation in VASP, with core levels and a triplet's single point, 2 runs (216 to 217 atoms): 1,289 to 5,527 s each on 16 vCPUs (AMD EPYC, Intel Xeon).", "r²SCAN relaxation of the perfect cell in VASP, with core levels (216 atoms): 403 s on 16 vCPUs (AMD EPYC).", "r²SCAN relaxation in VASP, with no result: 1,777 s on 16 vCPUs (Intel Xeon).", "r²SCAN relaxation in VASP, with core levels and a triplet's single point (217 atoms): 1,812 s on 32 vCPUs (AMD EPYC).", "r²SCAN single point in VASP, and its Bader charges in critic2, 4 runs (216 to 217 atoms): 846 to 1,158 s each on 16 vCPUs (AMD EPYC).", "r²SCAN single points without a core hole and with each, in VASP, from a semilocal warm-up, 5 runs (216 to 217 atoms): 807 to 2,105 s each on 16 vCPUs (AMD EPYC, Intel Xeon).", "HSE06 single point without a core hole, in VASP, from a semilocal warm-up, 6 runs (216 to 217 atoms): 1,335 to 2,588 s each on 16 vCPUs (AMD EPYC, Intel Xeon).", "HSE06 single point with a core hole, in VASP, from a semilocal warm-up, 6 runs (216 to 217 atoms): 1,995 to 3,228 s each on 16 vCPUs (AMD EPYC, Intel Xeon).", "PBEsol single points without a core hole and with each, in VASP, from a semilocal warm-up, 5 runs (216 to 217 atoms): 379 to 974 s each on 16 vCPUs (AMD EPYC, Intel Xeon).", "PBEsol single point without a core hole, in VASP, from a semilocal warm-up (216 atoms): 180 s on 16 vCPUs (AMD EPYC)."]}